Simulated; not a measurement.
{"formula": "C32H37BrO5", "space_group": "P1", "property": "orbital make-up of the electronic states", "method": {"name": "r²SCAN+rVV10, with Löwdin's projections of the states", "program": "our DFT code", "known_error": "In our tests on 61 crystals, our DFT code and VASP agreed within 0.05 eV on a centre and 1 point on a share nine times in ten, but another choice of orbitals often changes a share by 10 to 60% of itself, and typically moves a centre by 0.1 eV, or by 0.3 for an early metal's d and 0.7 for a metal's p."}, "notes": ["Our DFT code projects the states on free atoms' orbitals, made orthogonal by Löwdin's method, and our own script averages over energy, so counts and shares are approximate.", "A shell's centre is the mean energy of the middle 80% of its filled states, over all its element's atoms, and its marks are the means around their 10% and 90% points. Its count includes its share of the bonds, so a formally empty shell has one too.", "What a shell has below the lowest energy that is counted, as in the 2s bands of N, O and F, is left out, so its count can be short.", "Energies are from the valence-band top, and states are counted down to −12 eV. A shell may have gaps between its marks, so its centre is a mean and needn't be a level. Weight in a distant band can pull a mark far out, and the centre too.", "The shares of the highest filled and the lowest empty state are means over any states that are degenerate with them. Those within 0.3 eV can differ, since a flatter band nearby can outweigh that state.", "The rest of the states lies in shells that aren't named, such as most elements' outer s, or in no orbital, as between the atoms.", "These states are calculated without spin–orbit coupling, which would split Br 4p.", "The remaining notes are on the crystal's structure and ground state.", "In a crystal of molecules, the gap in r²SCAN+rVV10 was typically 35 to 45% narrower than by G₀W₀ in our tests."], "structure": {"cell": {"a": 5.858, "b": 9.603, "c": 12.104, "alpha": 90.29, "beta": 92.13, "gamma": 99.67}, "sites": [["C", "1a", 0, 0, 0], ["C", "1a", -0.0035, 0.4395, 0.2898], ["C", "1a", 0.0624, 0.3604, 0.3773], ["C", "1a", 0.0905, 0.3736, 0.8176], ["C", "1a", 0.1274, 0.4523, 0.1961], ["C", "1a", 0.2365, 0.9736, 0.0363], ["C", "1a", 0.2577, 0.296, 0.3748], ["C", "1a", 0.3229, 0.3875, 0.1909], ["C", "1a", 0.3276, 0.4614, 0.8041], ["C", "1a", 0.3532, 0.9086, 0.9456], ["C", "1a", 0.3693, 0.7715, 0.9424], ["C", "1a", 0.3879, 0.3105, 0.281], ["C", "1a", 0.439, 0.4169, 0.7004], ["C", "1a", 0.4456, 1.002, 0.8548], ["C", "1a", 0.4657, 0.3955, 0.0916], ["C", "1a", 0.4798, 0.7021, 0.8526], ["C", "1a", 0.4957, 0.4616, 0.9037], ["C", "1a", 0.5672, 0.67, 0.4523], ["C", "1a", 0.5721, 0.9449, 0.7695], ["C", "1a", 0.5939, 0.8065, 0.7704], ["C", "1a", 0.6223, 0.8122, 0.5096], ["C", "1a", 0.6473, 0.6063, 0.8999], ["C", "1a", 0.6706, 0.8514, 0.2969], ["C", "1a", 0.6922, 0.044, 0.6867], ["C", "1a", 0.7238, 0.7651, 0.1977], ["C", "1a", 0.7381, 0.7859, 0.4041], ["C", "1a", 0.7821, 0.0063, 0.2887], ["C", "1a", 0.8033, 0.8265, 0.603], ["C", "1a", 0.8868, 0.9794, 0.6382], ["C", "1a", 0.9257, 0.1219, 0.0124], ["C", "1a", 0.9917, 0.7822, 0.4343], ["C", "1a", 0.9982, 0.7558, 0.5593], ["H", "1a", -0.0189, 0.3863, 0.7446], ["H", "1a", 0.028, 0.982, 0.7005], ["H", "1a", 0.0364, 0.2129, 0.05], ["H", "1a", 0.0605, 0.7017, 0.3879], ["H", "1a", 0.0094, 0.4067, 0.8906], ["H", "1a", 0.0962, 0.8845, 0.4157], ["H", "1a", 0.073, 0.5095, 0.1258], ["H", "1a", 0.1062, 0.2625, 0.826], ["H", "1a", 0.1644, 0.7967, 0.601], ["H", "1a", 0.2227, 0.9011, 0.1065], ["H", "1a", 0.2957, 0.7005, 1.0064], ["H", "1a", 0.3064, 0.2356, 0.4445], ["H", "1a", 0.3431, 0.0733, 0.0639], ["H", "1a", 0.3339, 0.4379, 0.628], ["H", "1a", 0.3996, 0.6449, 0.4095], ["H", "1a", 0.4475, 0.3043, 0.704], ["H", "1a", 0.4818, 0.8468, 0.2969], ["H", "1a", 0.4903, 0.8789, 0.5097], ["H", "1a", 0.5401, 0.2607, 0.2758], ["H", "1a", 0.5689, 0.0679, 0.6218], ["H", "1a", 0.591, 0.3738, 0.901], ["H", "1a", 0.6128, 0.4772, 0.6924], ["H", "1a", 0.6263, 0.5806, 0.4914], ["H", "1a", 0.6313, 0.6564, 0.2013], ["H", "1a", 0.6733, 0.8118, 0.1205], ["H", "1a", 0.7213, 0.6417, 0.9813], ["H", "1a", 0.7132, 0.0553, 0.2164], ["H", "1a", 0.7514, 0.0654, 0.3627], ["H", "1a", 0.7596, 0.1448, 0.7279], ["H", "1a", 0.7891, 0.6039, 0.8445], ["H", "1a", 0.7533, 0.1374, 0.9863], ["H", "1a", 0.843, 0.4879, 0.2937], ["H", "1a", 0.9096, 0.7617, 0.196], ["H", "1a", 0.8861, 0.9104, 0.9613], ["H", "1a", 0.9576, 0.0386, 0.5668], ["H", "1a", 0.9694, 0.018, 0.2797], ["H", "1a", 0.9614, 0.6431, 0.5767], ["O", "1a", 0.2959, 0.6077, 0.7942], ["O", "1a", 0.3662, 0.4506, 0.0044], ["O", "1a", 0.4199, 0.1271, 0.8539], ["O", "1a", 0.6516, 0.3559, 0.0899], ["O", "1a", 0.7136, 0.7452, 0.6984], ["Br", "1a", 0.8758, 0.336, 0.5031]], "relaxed_in": "r²SCAN+rVV10", "starting_structure": "a measured one from the Crystallography Open Database"}, "values": {"filled_shells": {"C 2p": {"electrons_per_atom": 2.8, "centre_eV": -4.75, "lower_mark_eV": -9.1, "upper_mark_eV": -1.5}, "H 1s": {"electrons_per_atom": 0.7, "centre_eV": -5.14, "lower_mark_eV": -9.7, "upper_mark_eV": -2.5}, "O 2p": {"electrons_per_atom": 4.4, "centre_eV": -3.83, "lower_mark_eV": -8.2, "upper_mark_eV": -0.6}, "Br 4p": {"electrons_per_atom": 5.0, "centre_eV": -2.8, "lower_mark_eV": -6.0, "upper_mark_eV": -1.2}}, "shares_within_0.3_eV_of_the_valence_band_top_percent": {"C 2p": 50, "O 2p": 43, "H 1s": 4, "the rest": 3}, "shares_within_0.3_eV_of_the_conduction_band_bottom_percent": {"C 2p": 73, "O 2p": 21, "H 1s": 1, "Br 4p": 1, "the rest": 5}, "shares_of_the_highest_filled_state_percent": {"C 2p": 63, "O 2p": 30, "H 1s": 5, "the rest": 2}, "shares_of_the_lowest_empty_state_percent": {"C 2p": 74, "O 2p": 19, "Br 4p": 1, "H 1s": 1, "the rest": 5}}, "ground_state": {"method": "r²SCAN+rVV10", "program": "our DFT code", "energy_above_hull_meV_per_atom": 179, "magnetic_order": "none"}, "run_times": {"this_property": ["Our DFT code, r²SCAN+rVV10 single point with density of states (75 atoms, 45 k-points, 300-point k-mesh for the density of states): 5.3 min on 16 vCPUs (AMD EPYC)."]}}